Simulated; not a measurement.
{"formula": "Si2H6Se", "space_group": "P4_32_12", "property": "orbital make-up of the electronic states", "method": {"name": "r²SCAN+rVV10, with Löwdin's projections of the states", "program": "our DFT code", "known_error": "In our tests on 61 crystals, our DFT code and VASP agreed within 0.05 eV on a centre and 1 point on a share nine times in ten, but another choice of orbitals often changes a share by 10 to 60% of itself, and typically moves a centre by 0.1 eV, or by 0.3 for an early metal's d and 0.7 for a metal's p."}, "notes": ["Our DFT code projects the states on free atoms' orbitals, made orthogonal by Löwdin's method, and our own script averages over energy, so counts and shares are approximate.", "A shell's centre is the mean energy of the middle 80% of its filled states, over all its element's atoms, and its marks are the means around their 10% and 90% points. Its count includes its share of the bonds, so a formally empty shell has one too.", "Energies are from the valence-band top, and states are counted down to −12 eV, or −17 for Si 3p and Se 4p. A shell may have gaps between its marks, so its centre is a mean and needn't be a level. Weight in a distant band can pull a mark far out, and the centre too.", "The shares of the highest filled and the lowest empty state are means over any states that are degenerate with them. Those within 0.3 eV can differ, since a flatter band nearby can outweigh that state.", "The rest of the states lies in shells that aren't named, such as most elements' outer s, or in no orbital, as between the atoms.", "These states are calculated without spin–orbit coupling, which would split Se 4p.", "The remaining notes are on the crystal's structure and ground state.", "In a crystal of molecules, the gap in r²SCAN+rVV10 was typically 35 to 45% narrower than by G₀W₀ in our tests."], "values": {"filled_shells": {"Si 3p": {"electrons_per_atom": 2.4, "centre_eV": -3.24, "lower_mark_eV": null, "upper_mark_eV": -2.0}, "H 1s": {"electrons_per_atom": 1.1, "centre_eV": -3.93, "lower_mark_eV": -7.9, "upper_mark_eV": -1.8}, "Se 4p": {"electrons_per_atom": 4.5, "centre_eV": -1.64, "lower_mark_eV": -4.9, "upper_mark_eV": -0.2}}, "shares_within_0.3_eV_of_the_valence_band_top_percent": {"Se 4p": 84, "H 1s": 13, "Si 3p": 1, "the rest": 3}, "shares_within_0.3_eV_of_the_conduction_band_bottom_percent": {"Si 3p": 50, "Se 4p": 14, "H 1s": 8, "the rest": 28}, "shares_of_the_highest_filled_state_percent": {"Se 4p": 86, "H 1s": 11, "the rest": 2}, "shares_of_the_lowest_empty_state_percent": {"Si 3p": 52, "Se 4p": 15, "H 1s": 3, "the rest": 31}}, "structure": {"cell": {"a": 8.152, "c": 15.261}, "sites": [["Si", "8b", 0.0972, 0.2642, 0.1469], ["Si", "8b", 0.1607, 0.2751, 0.6607], ["H", "8b", 0.0305, 0.393, 0.6861], ["H", "8b", 0.0592, 0.756, 0.695], ["H", "8b", 0.1032, 0.1569, 0.8853], ["H", "8b", 0.0935, 0.1058, 0.662], ["H", "8b", 0.0843, 0.3847, 0.0747], ["H", "8b", 0.1827, 0.7319, 0.3245], ["Se", "8b", 0.1268, 0.7879, 0.9913]], "relaxed_in": "r²SCAN+rVV10", "starting_structure": "a calculated one from the Materials Project"}, "ground_state": {"method": "r²SCAN+rVV10", "program": "our DFT code", "energy_above_hull_meV_per_atom": 0, "magnetic_order": "none"}, "notes_on_the_results": {"notes": ["Part of Si 3p lies far down, among the s bands, which pull its lower mark down to −6.5 eV, so that isn't given as a value."]}, "run_times": {"this_property": ["Our DFT code, r²SCAN+rVV10 single point with density of states (72 atoms, 3×3×3 k-mesh, 196-point k-mesh for the density of states): 5.3 min on 16 vCPUs (Intel Xeon)."]}}